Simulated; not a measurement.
{"property": "capture of carriers at a defect's level", "host": "crystalline InGaZnO₄, with Ga and Zn ordered in rows", "formula": "InGaZnO4", "space_group": "P2/m", "defect": "Al on a site of Zn next to N on a site of O", "symbol": "Al_Zn–N_O", "level": "(+1/0)", "lies_on": "site 3 of O's 4 kinds (2 Ga and 2 Zn at a mean 2.03 Å in the crystal)", "method": "Every value is calculated by DFT, and not measured, in our plane-wave PAW DFT code. Each is under its method's name: the screened hybrid HSE06; DD-r²SCAN, which is r²SCAN with a share of 1/ε∞ = 0.247 of unscreened exact exchange; the middle-range hybrid HISS; or plain r²SCAN, whose gap is too narrow. The cell has 168 sites, on r²SCAN's lattice, with one mean-value k-point and smooth cutoffs centred on 510 eV (HSE06 and HISS) and 540 eV (DD-r²SCAN and r²SCAN). Each charge's start came from a search of many sites, shapes and spins in r²SCAN and HSE06, on an earlier build. HSE06 relaxed those starts. To find two states that a downhill path joins, one charge's structure is then given the other charge and relaxed. Each method relaxed both states at those spins, and followed each along the line through the minima, with closed shells kept unpolarised. Lower electronic states were searched for at both minima's structures, and not at the other points. The points take a looser SCF tolerance than the default, which moved a test's energy by under 0.2 meV. Where the carrier leaves its orbital on the defect, the difference of the two curves is extended as a straight line. Levels have Kumagai and Oba's correction (Phys. Rev. B 89, 195205), and count from that method's own band edges. The ions beyond the cell are added, as a second vibration that a point charge displaces, to the relaxation energies, Huang–Rhys factors, light, barriers and cross-sections. Cross-sections follow Alkauskas, Yan and Van de Walle (Phys. Rev. B 90, 075202), on each method's anharmonic curves. All take HSE06's electron–phonon coupling with the bands within 26 meV of the edge, uncorrected for the cell's charge, and a point charge's Sommerfeld factor at HSE06's harmonic mean mass. That analysis is by our own code. There is no spin–orbit coupling, dispersion term, vibrational entropy or narrowing of the gap by vibrations.", "lab_check": {"result": "This kind missed most of the marks that were set before it was compared with measurements. Only its levels passed. The figures are HSE06's, mostly for Si, Ge and GaN, and no gate oxide or silicon nitride was checked.", "levels": "Passed in HSE06 and DD-r²SCAN, and missed in the other two. 55 of 57 were found, and missed by 0.13 eV on average (10% of the gap), and by up to 0.67. DD-r²SCAN's missed by 0.13, HISS's by 0.18 and r²SCAN's by 0.28. Differences within a host missed by 0.14 eV, which is 90% of their mean size, though those over 0.2 eV had the right sign in 93% of pairs. The only three in oxides (Ga₂O₃ and ZnO) were all about 0.4 eV too shallow (34 to 71% of their depth). HSE06's gaps of GaN and AlN are 8% too narrow, and the other hybrids' 5 to 16% too wide. Oxides' gaps may be further off.", "relaxation_energies": "Missed. 20 were too large by 0.17 eV on average (53% of the measured mean), as an offset and not a factor, and the other hybrids' were larger still. In GaN about 0.07 eV of that comes from how the measured ones are defined. Changes within a host were good to 28%, and those over 0.1 eV had the right sign in 96% of pairs. Ten phonon energies were 37% too low, largely as they leave out the ions beyond the cell.", "light": "Missed. All 16 energies were too low, by 0.45 eV on average (17%; DD-r²SCAN's missed by 12% and HISS's by 11%) and by up to 1.3 in ZnO, though changes over 0.2 eV within a host all had the right sign. Ten widths in GaN were within 11% on average, but their order was unreliable.", "cross_sections": "Missed badly. 30 of 44 got a value. The 16 that release under three times their relaxation energy were off by a median factor of 10, and by up to 10⁵. The other 14 were off by a median factor of about 6,000, and by up to 10¹⁰ or more, nearly all too low, as were all 7 at attractive centres.", "barriers": "Missed. The cross-sections' own had a value for only 11, which missed by 0.02 eV on average, or as much as their size. Of the 16 classical barriers on the curves, 8 were under 0.1 eV, and the rest were 0.12 to 2.3 eV. So a high barrier or a small cross-section here doesn't show that the real capture is slow."}, "known_error": "A random sample, of 69 levels of 25 defects, was repeated in HSE06 in a cell about twice as large, at one k-point. In gaps over 2 eV the levels moved by 0.3% of the gap on average, the relaxation energies by 1.5% of their mean and the barriers by 5% of theirs. In narrower gaps those were 1.3%, 7% and 27%, the last mostly in a few cases. Cross-sections typically moved under twofold, but at worst by over 10⁵ (in Ge). By the later, fuller set of those repeats, about one in nine distances between the minima, and one in seven Huang–Rhys factors, moved by 10% or more. Searching 26 crossings in all coordinates changed their barriers by about 20% of their mean, and lowered 5 by over 0.1 eV. In a small cell, VASP's HSE06 repeated 172 sums of the two relaxation energies to 0.3% of their mean in the wider gaps, and to 0.5% in the narrower. In one more it ended in another electronic state, and was 55% higher. A barrier that rests on an extended curve is rough. Searching 61 defects again, with three times the random moves, found a lower state at 7 of their 183 stable charges (4%).", "definitions": "Q is the mass-weighted distance along the straight line from the higher charge's minimum (x = 0) to the lower's (x = 1). A charge's relaxation energy is its energy at the other's structure above its own minimum. Its phonon energy is from the cell's curvature along Q about that minimum, and its Huang–Rhys factor counts the phonons in its relaxation. A barrier on the curves is the least classical energy at which the two states meet, with the carrier at its band's edge. Tunnelling or a crossing off the line can make a real activation energy far lower, and a repulsive centre's field adds to it. Marcus's is (released − λ)²/4λ, for the mean relaxation energy λ, where the two are within twofold. A capture is inverted if it releases more than the final charge's relaxation energy. Light's energies are vertical ones, between the level and that band's edge. They're given where they lie in the gap and both charges keep the carrier on the defect, and don't show that it glows. A width is at half height, for a Gaussian. It takes one vibration along the line for all those in the cell, and so is narrower than they would give wherever soft and stiff ones both take part. A cross-section is for direct capture by many phonons alone, into one final structure, and is the coefficient over √(3kT/m), with the density-of-states mass. It leaves out capture through excited or hydrogen-like states, other vibrations, Auger capture and light, so a real one can be far larger. The carrier is taken to be in its band, though many oxides trap holes by themselves. A host's atom between the sites, with an empty site beside it, has sometimes just swung aside by about 1 Å, with its bonds whole. A small v is a vacancy.", "notes_with_values_in_HSE06_unless_they_name_another_method": ["Some of these results are doubtful; see the notes after them."], "band_gap_eV": {"HSE06": 3.02, "DD-r²SCAN": 4.08, "HISS": 4.04, "r²SCAN": 1.79}, "level_above_valence_band_eV": {"HSE06": 1.59, "DD-r²SCAN": 2.28, "HISS": 2.22, "r²SCAN": 0.75}, "distance_between_the_minima_u½Å": {"HSE06": 3.29, "DD-r²SCAN": 3.41, "HISS": 3.46, "r²SCAN": 3.04}, "longest_move_of_an_atom_Å": {"HSE06": 0.23, "DD-r²SCAN": 0.24, "HISS": 0.25, "r²SCAN": 0.2}, "part_of_each_relaxation_energy_from_ions_beyond_the_cell_eV": 0.26, "states": [{"charge": 1, "net_spin_μB": 1, "structure_in_HSE06": "One Al lies on a 5-fold site of Zn, with 4 O at 1.79 to 2.22 Å and 1 N at 1.91 Å. One N lies on a 4-fold site of O, with 1 Al at 1.91 Å, 2 Ga at 1.96 to 1.97 Å and 1 Zn at 2.55 Å. Those two atoms are 1.91 Å apart.", "relaxation_energy_eV": {"HSE06": 1.09, "DD-r²SCAN": 1.23, "HISS": 1.31, "r²SCAN": 0.83}, "phonon_energy_meV": {"HSE06": 27, "DD-r²SCAN": 27, "HISS": 28, "r²SCAN": 25}, "Huang_Rhys_factor": {"HSE06": 35.0, "DD-r²SCAN": 39.0, "HISS": 41.0, "r²SCAN": 27.0}}, {"charge": 0, "net_spin_μB": 0, "structure_in_HSE06": "One Al lies on a 5-fold site of Zn, with 3 O at 1.80 to 1.84 Å and 1 N at 1.85 Å. One N lies on a 4-fold site of O, with 1 Al at 1.85 Å, 2 Ga at 1.91 Å and 1 Zn at 2.15 Å. Those two atoms are 1.85 Å apart.", "relaxation_energy_eV": {"HSE06": 1.21, "DD-r²SCAN": 1.29, "HISS": 1.34, "r²SCAN": 1.05}, "phonon_energy_meV": {"HSE06": 29, "DD-r²SCAN": 29, "HISS": 30, "r²SCAN": 29}, "Huang_Rhys_factor": {"HSE06": 36.0, "DD-r²SCAN": 39.0, "HISS": 40.0, "r²SCAN": 31.0}}], "electron_capture": {"reaction": "Al_Zn–N_O(+1) + e⁻ → Al_Zn–N_O(0)", "centre": "attractive", "energy_released_eV": {"HSE06": 1.43, "DD-r²SCAN": 1.8, "HISS": 1.82, "r²SCAN": 1.04}, "barrier_on_the_curves_eV": {"HSE06": 0.01, "DD-r²SCAN": 0.06, "HISS": 0.05, "r²SCAN": 0.0}, "Marcus's_barrier_eV": {"HSE06": 0.02, "DD-r²SCAN": 0.06, "HISS": 0.05, "r²SCAN": 0.0}, "emitted_light_eV": {"HSE06": 0.23, "DD-r²SCAN": 0.51, "HISS": 0.48}, "absorbed_light_that_frees_the_carrier_eV": {"HSE06": 2.52, "DD-r²SCAN": 3.03, "HISS": 3.13}, "doubts_on_the_cross_section": "An attractive centre often captures much faster through its hydrogen-like states.", "direct_multiphonon_cross_section_at_300_K_cm²": {"HSE06": 5.3e-15, "DD-r²SCAN": 1.6e-15, "HISS": 2e-15, "r²SCAN": 5.9e-15}, "its_range_among_the_hybrids_in_decades": 0.5, "in_HSE06": {"coupling_eV_per_u½Å": 0.0086, "coupling_taken_at": "Al_Zn–N_O(0)", "Sommerfeld_factor_at_300_K": 6.9, "coefficient_at_300_K_cm³_per_s": 1.2e-07, "cross_section_cm²": {"150 K": 1e-14, "450 K": 3.4e-15}, "its_activation_energy_near_300_K_eV": -0.03}}, "hole_capture": {"reaction": "Al_Zn–N_O(0) + h⁺ → Al_Zn–N_O(+1)", "centre": "neutral", "energy_released_eV": {"HSE06": 1.59, "DD-r²SCAN": 2.28, "HISS": 2.22, "r²SCAN": 0.75}, "barrier_rests_on_an_extended_curve_in": "DD-r²SCAN", "barrier_on_the_curves_eV": {"HSE06": 0.09, "r²SCAN": 0.0}, "Marcus's_barrier_eV": {"HSE06": 0.04, "DD-r²SCAN": 0.21, "HISS": 0.15, "r²SCAN": 0.01}, "emitted_light_eV": {"HSE06": 0.5, "DD-r²SCAN": 1.06, "HISS": 0.91}, "its_width_at_0_K_eV": {"DD-r²SCAN": 0.47, "HISS": 0.49}, "absorbed_light_that_frees_the_carrier_eV": {"HSE06": 2.79, "DD-r²SCAN": 3.57, "HISS": 3.56}, "direct_multiphonon_cross_section_at_300_K_cm²": {"HSE06": 4e-16, "DD-r²SCAN": 8.8e-19, "HISS": 1.2e-17, "r²SCAN": 3.1e-15}, "its_range_among_the_hybrids_in_decades": 2.7, "in_HSE06": {"coupling_eV_per_u½Å": 0.0088, "coupling_taken_at": "Al_Zn–N_O(+1)", "Sommerfeld_factor_at_300_K": 1.0, "coefficient_at_300_K_cm³_per_s": 3.3e-09, "cross_section_cm²": {"150 K": 3.3e-16, "450 K": 5e-16}, "its_activation_energy_near_300_K_eV": 0.01}}, "agreement_between_methods": {"the_level_lies": {"in the gap's upper half": "HSE06, DD-r²SCAN and HISS", "in the gap's lower half": "r²SCAN"}, "the_lower_barrier_on_the_curves_is": {"the electron's": "HSE06, DD-r²SCAN and HISS", "neither, within 0.05 eV or both too high": "r²SCAN"}, "the_electron's_capture_is": {"inverted": "HSE06, DD-r²SCAN and HISS", "not inverted": "r²SCAN"}, "the_hole's_capture_is": {"inverted": "HSE06, DD-r²SCAN and HISS", "not inverted": "r²SCAN"}, "range_of_λ_among_the_hybrids_as_percent_of_its_mean": 14}, "atoms_in_HSE06": {"orbital_that_takes_the_carrier": "By Löwdin's projections at x = 0.5 and one k-point, which can make like atoms differ, it has 68% on N1 (mostly p), and 1% on the half of the atoms that is furthest from the defect.", "bonds_and_near_distances_that_change_most_Å_from_+1_to_0": ["Zn1–N1 2.549 → 2.148", "O4–Al1 2.216 → 2.397", "Zn1–O7 1.931 → 2.069", "Ga1–O5 2.169 → 2.279", "Ga2–O6 2.164 → 2.272", "O4–Ga3 1.919 → 1.859"], "columns": "atom | place at x = 0, in Å from the defect's middle | move to x = 1, in Å | moments at x = 0 and 1, in μB | Bader charges likewise", "nearest_atoms": ["Al1 | 0.82 0.48 -0.09 | -0.06 -0.04 -0.04 | 0.02 0.00 | 2.56 2.55", "N1 | -0.82 -0.48 0.09 | 0.01 0.01 0.17 | 0.74 0.00 | -1.38 -1.87", "O1 | 0.84 2.25 0.15 | -0.01 -0.03 0.00 | 0.00 0.00 | -1.49 -1.49", "O2 | 2.37 -0.39 0.16 | -0.02 0.01 -0.02 | 0.00 0.00 | -1.49 -1.49", "O3 | 0.73 0.42 -1.93 | 0.01 0.01 -0.04 | 0.03 0.00 | -1.44 -1.45", "Ga1 | -0.90 -2.44 -0.03 | 0.01 0.09 0.01 | 0.02 0.00 | 1.94 1.91", "Ga2 | -2.56 0.44 -0.03 | 0.07 -0.04 0.01 | 0.02 0.00 | 1.94 1.91", "O4 | 0.83 0.48 2.13 | 0.09 0.05 0.13 | 0.02 0.00 | -1.38 -1.37", "Zn1 | -0.88 -0.50 2.64 | 0.01 0.00 -0.23 | 0.03 0.00 | 1.34 1.33", "O5 | -0.93 -2.39 2.14 | 0.00 -0.09 0.12 | 0.03 0.00 | -1.33 -1.35", "O6 | -2.54 0.39 2.13 | -0.08 0.04 0.12 | 0.03 0.00 | -1.33 -1.35", "Ga3 | 2.43 -0.48 2.56 | 0.02 0.01 0.04 | 0.00 0.00 | 1.98 1.98", "O7 | -0.83 -0.47 4.57 | 0.01 0.01 -0.09 | 0.00 0.00 | -1.31 -1.30"]}, "curves_in_HSE06": {"columns": "x | Q in u½Å | the cell's energy in eV above its own minimum, of Al_Zn–N_O(+1) | of Al_Zn–N_O(0). Brackets mark a point that the curve leaves out, as one charge's electrons are changing their state there or before it, and a dash one that wasn't obtained.", "points": ["-1.60 | -5.25 | 2.612 | (5.385)", "-1.19 | -3.92 | 1.412 | (3.973)", "-0.80 | -2.61 | 0.611 | 2.786", "-0.40 | -1.31 | 0.149 | 1.767", "0.00 | 0.00 | 0.000 | 0.945", "0.25 | 0.82 | 0.056 | 0.549", "0.50 | 1.64 | 0.218 | 0.253", "0.75 | 2.47 | 0.479 | 0.066", "1.00 | 3.29 | 0.829 | 0.000", "1.37 | 4.50 | 1.492 | 0.164", "1.69 | 5.57 | (2.229) | 0.638", "1.99 | 6.54 | – | 1.451", "2.26 | 7.44 | – | 2.668"]}, "host_crystal": {"primitive_cell_Å": ["6.6346 0.0248 0.0275", "-1.6479 2.8543 0.0000", "1.6985 0.9806 8.6074"], "supercell_matrix": [[-2, -3, 1], [0, 3, -1], [-1, -3, -1]], "nearest_image_Å": 13.2, "means_over_directions_in_r²SCAN": {"optical_permittivity": 4.05, "static_permittivity": 11.9, "mean_longitudinal_optical_phonon_meV": 70}, "masses_of_one_band_and_valley_in_HSE06": {"electron": {"density_of_states": 0.25, "harmonic_mean": 0.25}, "hole": {"density_of_states": 2.1, "harmonic_mean": 1.7}}}, "notes_on_the_results": {"notes_with_values_in_HSE06_unless_they_name_another_method": ["This Al_Zn–N_O(0) lies 0.23 eV above the lowest that was found at that charge, and so is metastable. The level between the two charges' lowest states is at 1.36 eV from the valence band's edge."]}, "run_times": ["HSE06 relaxation and search for lower electronic states in our DFT code, 4 runs (168 atoms): 23 to 34 s each on one H100.", "HSE06 in our DFT code: both charges' relaxations, the points of both curves, and the searches for lower electronic states (168 atoms): 194 s on one H100.", "HSE06 relaxation of the perfect supercell, and band edges in the primitive cell, in our DFT code (168 atoms): 20 s on one H200.", "HSE06 electron–phonon couplings with the band edges in our DFT code (168 atoms): 160 s on one H100.", "DD-r²SCAN in our DFT code: both charges' relaxations, the points of both curves, and the searches for lower electronic states (168 atoms): 262 s on one H100.", "DD-r²SCAN relaxation of the perfect supercell, and band edges in the primitive cell, in our DFT code (168 atoms): 27 s on one H200.", "HISS in our DFT code: both charges' relaxations, the points of both curves, and the searches for lower electronic states (168 atoms): 303 s on one H100.", "HISS relaxation of the perfect supercell, and band edges in the primitive cell, in our DFT code (168 atoms): 41 s on one H200.", "r²SCAN in our DFT code: both charges' relaxations, the points of both curves, and the searches for lower electronic states (168 atoms): 1,102 s on 32 vCPUs (AMD EPYC 9755).", "r²SCAN relaxation of the perfect supercell, and band edges in the primitive cell, in our DFT code (168 atoms): 18 s on 32 vCPUs (AMD EPYC)."]}